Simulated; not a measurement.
{"formula": "Li2GeSeS2", "space_group": "Cmc2_1", "property": "Bader charges", "method": {"name": "r²SCAN, with Bader's analysis of the density", "program": "our DFT code", "known_error": "In our tests on over 100 crystals, our DFT code's and VASP's mean charges of an element differed by 0.01 e in the median, and by about 0.3 e at most, in perchlorates, where our DFT code's match a calculation with all the electrons."}, "notes": ["A Bader charge is not an oxidation state: in a salt it's usually smaller, and in an alloy it also counts how the atoms share the space.", "Our own script averages the atoms' charges, and gives any maximum of the density on a bond between two like atoms of a non-metal or metalloid to those atoms.", "The remaining notes are on the crystal's structure and ground state.", "The gap in r²SCAN is typically 20 to 30% too narrow, by our tests."], "values": {"mean_charges_e": {"Li": 0.89, "Ge": 1.29, "Se": -0.78, "S": -1.14}, "mean_basin_volumes_Å3": {"Li": 3.8, "Ge": 14.2, "Se": 34.9, "S": 36.3}}, "structure": {"cell": {"a": 11.779, "b": 6.89, "c": 6.373}, "sites": [["Li", "8b", 0.1749, 0.147, 0], ["Ge", "4a", 0, 0.3264, 0.4666], ["Se", "4a", 0, 0.3407, 0.8505], ["S", "8b", 0.1569, 0.1846, 0.3755]], "relaxed_in": "r²SCAN", "starting_structure": "a calculated one, made by putting other elements into a structure from the Materials Project or the Crystallography Open Database and relaxing it with the learned potential PET-OMat"}, "ground_state": {"method": "r²SCAN", "program": "our DFT code", "energy_above_hull_meV_per_atom": 0, "magnetic_order": "none"}, "run_times": {"this_property": ["Our DFT code, r²SCAN single point with Bader charges (12 atoms, 160 k-points): 28 s on 4 vCPUs (Intel Xeon)."]}}